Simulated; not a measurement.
{"title": "HF replacing SH on (*N)₂(*NH)Si(SH), on β-Si₃N₄(0001) with 6.0 NH₂ and 6.0 NH per nm²", "sort": "exchange of an end group", "process": "chemical etching, by neutral molecules or atoms in a vacuum, with no ions, light or solvent", "equation": "(*N)₂(*NH)Si(SH) + HF(g) → (*N)₂(*NH)SiF + H₂S(g)", "notation": "A star marks an atom that is bound to the rest of the solid, a dot a dangling bond, and (g) one molecule or atom in the gas.", "surface": "β-Si₃N₄(0001) with 6.0 NH₂ and 6.0 NH per nm². On the reacting Si atom, SH took the place of NH₂.", "molecules": ["HF, hydrogen fluoride"], "series": [{"series": "A molecule breaks one of a surface atom's bonds (the proton's relay: none; the surface: β-Si₃N₄(0001) with 6.0 NH₂ and 6.0 NH per nm²; the site: 1; the bond: to SH; the atom's end groups: (SH); the atom's bonds to the solid: 3)", "what_changes": "the etchant", "here": "HF"}, {"series": "A molecule breaks one of a surface atom's bonds (the etchant: HF; the surface: β-Si₃N₄(0001) with 6.0 NH₂ and 6.0 NH per nm²; the site: 1; the bond: to SH; the atom's end groups: (SH); the atom's bonds to the solid: 3)", "what_changes": "the proton's relay", "here": "none"}, {"series": "A molecule breaks one of a surface atom's bonds (the etchant: HF; the proton's relay: none; the surface: β-Si₃N₄(0001) with 6.0 NH₂ and 6.0 NH per nm²; the site: 1; the atom's bonds to the solid: 3; the kind of bond: an end group's)", "what_changes": "the atom's end groups", "here": "(SH), bond to SH"}, {"series": "A molecule breaks one of a surface atom's bonds (the etchant: HF; the proton's relay: none; the atom's end groups: (SH); the atom's bonds to the solid: 3; the kind of bond: an end group's)", "what_changes": "the surface and its site", "here": "β-Si₃N₄(0001) with 6.0 NH₂ and 6.0 NH per nm²; site 1; (*N)₂(*NH)Si(SH); bond to SH"}], "method": {"slab": "The slab was cut from the bulk crystal, with five atomic planes. Its lowest layers are held at the bulk's places, and their cut bonds are capped with H. Its top was annealed with the learned potential PET-MAD-S 1.6, and r²SCAN+rVV10 then chose among several forms. For this record DFT relaxed all but the 60 held atoms of the slab's 158 (Si₄₅N₆₈H₄₄S), in a periodic cell of 13.16 by 13.16 Å at 120° (1.50 nm²) that is 25 Å high. The cell's sides and the held atoms' places were set beforehand, with our DFT code, another plane-wave PAW code.", "dft": "Plane-wave PAW DFT in VASP 6.6.1, with a cutoff of 500 eV, the Γ point alone, Gaussian smearing of 0.01 eV and a dipole correction. Each gas is one molecule in a box, at the same cutoff. The PAW datasets are VASP's F_GW_new, H_GW, N_GW_new, S_h and Si, whose projectors are applied in real space on slabs. Structures were converged on r²SCAN+rVV10's own forces, to 0.03 eV/Å unless a doubt says otherwise, by our optimiser, in which a learned potential only chooses the next point. Each energy is then a single point from a fresh start, with its total moment held at a whole number. Where a closed shell on a slab had orbitals that polarise easily, or a narrow gap, a start with opposed moments was tried too, and a triplet if that won, if the gap was narrow or, in r²SCAN+rVV10, if one atom had filled and empty levels close together. A molecule with a small gap was tried at other total moments. Other methods began from r²SCAN+rVV10's moments, and on a slab kept an open shell's total. The lowest state is given, and that search can miss a lower one. The values in HSE06-D3(BJ), rev-vdW-DF2 and RPBE are such single points on r²SCAN+rVV10's structures, and not those methods' own minima or saddles. RPBE has no dispersion term, so can put a state that dispersion binds, as it does a large adsorbed molecule, far too high. Short launches in RPBE start each run, seed its spins, and print the charges of r²SCAN+rVV10's orbitals, which they then hold still. Their energies and forces, of which VASP can warn, aren't used. HSE06's exact exchange is on VASP's coarser grid (PRECFOCK = Fast), which by an estimate puts about 1% of such cases off by 0.02 to 0.05 eV, or over 10% of a small value.", "search": "Paths were searched with the potential PET-MAD (PET-MAD-S 1.6, learned from r²SCAN without spin), with D3(BJ) added. From 1 choice of reacting atoms it relaxed 153 poses with the bonds half made, tried to climb from 3 of them to saddles, and drove the bonds from 16 other starts, and found 19 paths, repeats included. 3 of the lowest paths were then tried in DFT. The record gives one that runs downhill from the gas if there is one, and otherwise the lowest, preferring those without side reactions. Each saddle has a negative curvature in DFT, and was followed down on both sides. A lower path, or another reaction altogether, may exist. Any barrier between the gas and the path's start wasn't searched for in DFT. Beside those counts, a second search from 23 new starts, with another learned potential, offered DFT two further paths. The lowest product was also sought by a second search, from new starts. Adsorbed forms were then sought again, by 114 relaxations on PET-MAD, this time also keeping those in which a proton passes to a base. Some began on the nearby NH₂ groups, which was only tried for hydrogen halides. DFT relaxed none of the new forms. DFT also relaxed an adsorbed form that an earlier search had met on this surface, for this step or another. That gave the adsorbed complex, in which the gas lies 5.0 Å from the nearest of the surface's reacting atoms.", "clusters": "A value “on a cluster” is the slab's in HSE06-D3(BJ), plus the named method's less HSE06-D3(BJ)'s on H8FN3SSi, which is cut from each structure around the reacting atoms, with H on its 5 cut bonds. A gas is its own cluster. Those runs are PySCF's, all-electron and scalar-relativistic (X2C), with density fitting and no counterpoise correction. The functionals are in x2c-TZVPPall with added diffuse functions, and the VV10 and rVV10 terms are evaluated on densities that were converged without them. CCSD(T) is on restricted Hartree–Fock orbitals in x2c-TZVPPall, with a frozen core, and without the empty natural orbitals that MP2 and HSE06 hardly fill. MP2 adds those orbitals and the step to x2c-QZVPPall with diffuse functions, without extrapolating. Whatever the cluster leaves out, such as most of a molecule's binding by dispersion, stays the hybrid's. As a test of the cut, the change from r²SCAN+rVV10 to HSE06-D3(BJ) in the barrier differs by 0.02 eV between cluster and slab, or 1% of that value. In six steps of deposition, ωB97M-V's values on a cluster lay a mean 0.07 eV (6%) from its values on the whole slab in our DFT code, mostly binding more, and 0.19 eV (25%) for one adsorption.", "zero_point_terms": "They are harmonic, from the vibrations of 9 atoms at and around the reacting bonds, with all the others held. DFT's are from central differences of 0.03 Å, which soften the turning of an X–H, so that a free H₂'s or HF's reads up to about 200i cm⁻¹. "}, "known_errors": ["Where 17 saddles from the same search were set against experiments, mostly for small molecules on silicon and metals, r²SCAN+rVV10's energy from the gas was off by 0.38 eV on average (70% of their mean size), and too low in 16. Against seven measured activation energies of eliminations from silanes, halodisilanes and germanes in the gas, r²SCAN+rVV10 with zero-point terms was off by 0.18 eV on average (8%), and missed our mark on the changes between like reactions (0.28 eV off, or about 100% of their mean size). On those molecules ωB97M-V (7%) and CCSD(T) (5%) met our marks. The highest step of one atom's removal didn't predict the measured activation energies of eight whole etches of Si and SiO₂, and missed our mark. Three of those, all by halogens or their atoms, had a stage for which no path to a stable product was found, and the other five were off by 0.8 eV on average (about 80%). These checks, and any counts of repeated searches, are from calculations in our DFT code, another code. The quickest 26 of 28 steps that were searched afresh in both codes had the same sort of outcome, though in one a search found only a part of the path. Their r²SCAN+rVV10 barriers and other energies differed by a mean 0.018 eV (under 2%), and by at most 0.05 eV but for two reaction energies (0.13 and 0.28 eV), whose searches probably found different products. The other 2 weren't compared.", "In a random 44 steps with a whole barrier, a harder search from another seed moved that by a mean 0.04 eV (3%), and lowered no highest saddle by over 0.05 eV, but in two it found only a barrier 0.3 or 0.5 eV (5 or 48%) higher. Of eight with a partial or stray path, it lowered one by 1.05 eV (75% of those barriers' mean). Of 11 with no barrier, it gave a saddle in one. ", "Energies are electronic ones, extrapolated to no smearing, with no zero-point, thermal or entropy terms and no spin–orbit coupling. They hold for this slab and coverage, and the slab's size wasn't varied for this case.", "A lower adsorbed form may still lie nearby. "], "doubts": ["The crystal's own narrow channels run straight through the slab, to its held back."], "reacting_bonds": {"mechanism_searched": "The reacting Si atom gains F, and the S atom from which it parts gains H.", "site_and_mechanism": "directly", "bonds_to_form": ["Si85–F159", "S157–H160"], "bonds_to_break": ["F159–H160", "Si85–S157"]}, "outcome": "One saddle was found on the path.", "values": [{"quantity": "barrier", "definition": "The energy of the saddle less that of the adsorbed complex. The path itself starts 0.24 eV above the latter, and no barrier between those two was calculated.", "eV": {"r²SCAN+rVV10": 2.06, "CCSD(T) on a cluster": 2.3, "HSE06-D3(BJ)": 2.2, "rev-vdW-DF2": 1.93, "RPBE": 2.13, "ωB97M-V on a cluster": 2.16}, "agreement": "The slab's 3 methods with dispersion span 0.27 eV, or 13% of r²SCAN+rVV10's value.", "zero_point_term_to_add_eV": {"r²SCAN+rVV10": -0.02}}, {"quantity": "saddle's energy from the gas", "definition": "The energy of the saddle less that of the reactants apart. It's negative where the saddle lies below the gas's level.", "eV": {"r²SCAN+rVV10": 1.31, "CCSD(T) on a cluster": 1.63, "HSE06-D3(BJ)": 1.52, "rev-vdW-DF2": 1.24, "RPBE": 1.73, "ωB97M-V on a cluster": 1.47}, "agreement": "The slab's 3 methods with dispersion agree on the sign, and span 0.28 eV, or 21% of r²SCAN+rVV10's value. RPBE, without dispersion, has the same sign as r²SCAN+rVV10.", "zero_point_term_to_add_eV": {"r²SCAN+rVV10": 0.04}}, {"quantity": "reverse barrier", "definition": "The energy of the saddle less that of the path's end.", "eV": {"r²SCAN+rVV10": 2.54, "CCSD(T) on a cluster": 2.79, "HSE06-D3(BJ)": 2.55, "rev-vdW-DF2": 2.34, "RPBE": 2.83, "ωB97M-V on a cluster": 2.62}, "agreement": "The slab's 3 methods with dispersion span 0.21 eV, or 8% of r²SCAN+rVV10's value.", "zero_point_term_to_add_eV": {"r²SCAN+rVV10": 0.02}}, {"quantity": "adsorption energy", "definition": "The energy of the adsorbed complex less that of the reactants apart. It's negative where the gas binds, before it reacts. Only places near the reacting sites were searched.", "eV": {"r²SCAN+rVV10": -0.75, "CCSD(T) on a cluster": -0.67, "HSE06-D3(BJ)": -0.68, "rev-vdW-DF2": -0.69, "RPBE": -0.4, "ωB97M-V on a cluster": -0.69}, "agreement": "The slab's 3 methods with dispersion agree on the sign, and span 0.07 eV, or 9% of r²SCAN+rVV10's value. RPBE, without dispersion, has the same sign as r²SCAN+rVV10.", "zero_point_term_to_add_eV": {"r²SCAN+rVV10": 0.05}}, {"quantity": "reaction energy", "definition": "The energy of the products apart less that of the reactants apart. It's negative where the step releases energy. The surface after was relaxed from this path's end, and may not be in its lowest form.", "eV": {"r²SCAN+rVV10": -0.94, "CCSD(T) on a cluster": -0.85, "HSE06-D3(BJ)": -0.71, "rev-vdW-DF2": -0.83, "RPBE": -1.09, "ωB97M-V on a cluster": -0.84}, "agreement": "The slab's 3 methods with dispersion agree on the sign, and span 0.23 eV, or 24% of r²SCAN+rVV10's value. RPBE, without dispersion, has the same sign as r²SCAN+rVV10.", "zero_point_term_to_add_eV": {"r²SCAN+rVV10": -0.03}}, {"quantity": "reaction energy before anything leaves", "definition": "The energy of the path's end less that of the reactants apart.", "eV": {"r²SCAN+rVV10": -1.23, "CCSD(T) on a cluster": -1.16, "HSE06-D3(BJ)": -1.04, "rev-vdW-DF2": -1.1, "RPBE": -1.1, "ωB97M-V on a cluster": -1.15}, "agreement": "The slab's 3 methods with dispersion agree on the sign, and span 0.19 eV, or 15% of r²SCAN+rVV10's value. RPBE, without dispersion, has the same sign as r²SCAN+rVV10.", "zero_point_term_to_add_eV": {"r²SCAN+rVV10": 0.01}}, {"quantity": "desorption energy of what leaves", "definition": "The energy of the products apart less that of the path's end. It includes the surface's relaxation afterwards, and no barrier to it was searched for.", "eV": {"r²SCAN+rVV10": 0.29, "CCSD(T) on a cluster": 0.3, "HSE06-D3(BJ)": 0.32, "rev-vdW-DF2": 0.27, "RPBE": 0.01, "ωB97M-V on a cluster": 0.31}, "agreement": "The slab's 3 methods with dispersion agree on the sign, and span 0.05 eV, or 17% of r²SCAN+rVV10's value.", "zero_point_term_to_add_eV": {"r²SCAN+rVV10": -0.04}}], "rate_constants": {"about": "log₁₀ of rates in s⁻¹ over one saddle at one site, by harmonic transition-state theory. Each takes its method's energies, and r²SCAN+rVV10's quantum vibrations of the atoms that the zero-point terms cover, with those under 50 cm⁻¹ raised to that. The spread is that of the methods with dispersion. It isn't the whole error, since tunnelling, other paths, anharmonic motion and the other atoms' entropy are left out. None is given where a barrier is too low for the theory, or from a molecule that the method binds by under 3kT. They haven't been checked against measurements, and aren't rates of growth or etching.", "tables": [{"of": "From the gas over the saddle. It's for a free site and an ideal gas at 1 Torr, and holds while adsorbed molecules mostly desorb again. None is given where they would mostly fill the site.", "rates": [{"celsius": 250, "log10_per_second": {"r²SCAN+rVV10": -10.3, "CCSD(T) on a cluster": -13.4, "HSE06-D3(BJ)": -12.3, "rev-vdW-DF2": -9.7, "RPBE": -14.4, "ωB97M-V on a cluster": -11.9}, "spread_in_decades": 3.7}, {"celsius": 600, "log10_per_second": {"r²SCAN+rVV10": -5.1, "CCSD(T) on a cluster": -7.0, "HSE06-D3(BJ)": -6.3, "rev-vdW-DF2": -4.7, "RPBE": -7.6, "ωB97M-V on a cluster": -6.0}, "spread_in_decades": 2.3}]}, {"of": "From the adsorbed complex over the saddle. The molecule can desorb instead, so this doesn't rank gases by how readily they react.", "rates": [{"celsius": 25, "log10_per_second": {"r²SCAN+rVV10": -22.2, "CCSD(T) on a cluster": -26.4, "HSE06-D3(BJ)": -24.6, "rev-vdW-DF2": -20.1, "RPBE": -23.5, "ωB97M-V on a cluster": -24.0}, "spread_in_decades": 6.3}, {"celsius": 250, "log10_per_second": {"r²SCAN+rVV10": -7.3, "CCSD(T) on a cluster": -9.7, "HSE06-D3(BJ)": -8.6, "rev-vdW-DF2": -6.1, "RPBE": -8.0, "ωB97M-V on a cluster": -8.3}, "spread_in_decades": 3.6}, {"celsius": 600, "log10_per_second": {"r²SCAN+rVV10": 0.7, "CCSD(T) on a cluster": -0.7, "HSE06-D3(BJ)": -0.1, "rev-vdW-DF2": 1.4, "RPBE": 0.3, "ωB97M-V on a cluster": 0.1}, "spread_in_decades": 2.1}]}, {"of": "Backwards from the path's end over the saddle. The molecule can desorb instead, so this doesn't rank gases by how readily they react.", "rates": [{"celsius": 25, "log10_per_second": {"r²SCAN+rVV10": -32.1, "CCSD(T) on a cluster": -36.2, "HSE06-D3(BJ)": -32.3, "rev-vdW-DF2": -28.6, "RPBE": null, "ωB97M-V on a cluster": -33.3}, "spread_in_decades": 7.6}, {"celsius": 250, "log10_per_second": {"r²SCAN+rVV10": -13.6, "CCSD(T) on a cluster": -16.0, "HSE06-D3(BJ)": -13.7, "rev-vdW-DF2": -11.6, "RPBE": null, "ωB97M-V on a cluster": -14.3}, "spread_in_decades": 4.4}, {"celsius": 600, "log10_per_second": {"r²SCAN+rVV10": -3.8, "CCSD(T) on a cluster": -5.2, "HSE06-D3(BJ)": -3.9, "rev-vdW-DF2": -2.6, "RPBE": null, "ωB97M-V on a cluster": -4.2}, "spread_in_decades": 2.6}]}]}, "notes": ["A separate search over sites and conformers found no product of this equation alone that lies more than 0.05 eV below this path's."], "states": {"about": "All of these are r²SCAN+rVV10's, unless a key names another method. An atom's number is its place in the cell, and a bonded neighbour is any atom within about 1.3 times the sum of the covalent radii, which at a saddle can be a mere contact. Energies count from the surface before the step, with any arriving gas far away. An imaginary wavenumber is from DFT's curvature along a direction that the optimiser's model gave, so its size is roughly a lower limit. Stiff vibrations are the harmonic ones above 1300 cm⁻¹, of the atoms around the reacting bonds alone. A slab's gap and edges are those of the whole thin slab at its k-points, surface states and underside included, so they aren't the material's own. Where a molecule has no bound empty level, its LUMO is a state of its box. The dipole is the whole cell's, and is positive where its positive end is on top. Bader's charges are from VASP's smooth valence density, in basins that critic2 found, and in tests lay up to 0.23 e from those of our DFT code (about 6% of Si's, and 10% of H's). ", "in_order": [{"state": "the surface before the step", "is": "a minimum", "lengths_Å": {"Si85–S157": 2.16}, "stiff_vibrations_per_cm": [2632, 3404], "bonded_neighbours_Å": {"Si85": "N99 1.70, N94 1.72, N79 1.73, S157 2.16", "S157": "H158 1.34, Si85 2.16"}, "bader_charges_e": {"Si85": 3.0, "S157": -0.72}, "gap_eV": {"r²SCAN+rVV10": 3.91, "HSE06-D3(BJ)": 4.36}, "band_edges_from_the_vacuum_eV": {"r²SCAN+rVV10": {"highest_filled": -4.55, "lowest_empty": -0.64}, "HSE06-D3(BJ)": {"highest_filled": -5.16, "lowest_empty": -0.8}}, "dipole_e_Å": 0.5}, {"state": "the arriving gas", "is": "a molecule of HF", "lengths_Å": {"F159–H160": 0.92}, "stiff_vibrations_per_cm": [4055], "bonded_neighbours_Å": {"F159": "H160 0.92", "H160": "F159 0.92"}, "bader_charges_e": {"F159": -0.77, "H160": 0.77}, "homo_lumo_gap_eV": {"r²SCAN+rVV10": 9.72, "HSE06-D3(BJ)": 10.73}}, {"state": "the adsorbed complex", "is": "a minimum off the path, the lowest that was found with the gas whole, which may lie at another site", "energy_eV": -0.75, "lengths_Å": {"F159–H160": 1.03, "H160–N140": 1.45, "F159–H129": 2.02}, "stiff_vibrations_per_cm": [2033, 2628, 3327], "bonded_neighbours_Å": {"H129": "N105 1.01", "N140": "H144 1.02, H146 1.02, Si89 1.77", "F159": "H160 1.03", "H160": "F159 1.03"}, "bader_charges_e": {"H129": 0.48, "N140": -1.61, "F159": -0.81, "H160": 0.69, "sum over the atoms from the gas": -0.13}, "gap_eV": {"r²SCAN+rVV10": 4.16, "HSE06-D3(BJ)": 4.67}, "dipole_e_Å": 0.15}, {"state": "the path's start", "is": "a minimum", "energy_eV": -0.5, "lengths_Å": {"Si85–F159": 3.69, "S157–H160": 2.0, "F159–H160": 0.97, "Si85–S157": 2.19}}, {"state": "the saddle", "is": "a saddle", "energy_eV": 1.31, "lengths_Å": {"Si85–F159": 2.28, "S157–H160": 1.36, "F159–H160": 1.97, "Si85–S157": 2.35}, "angles_deg": {"H160–F159–Si85": 76, "S157–Si85–F159": 68, "F159–H160–S157": 101, "Si85–S157–H160": 87}, "stiff_vibrations_per_cm": [2542, 2649, 3503], "bonded_neighbours_Å": {"Si85": "N99 1.68, N94 1.70, N79 1.77, F159 2.28, S157 2.35", "S157": "H158 1.34, H160 1.36, Si85 2.35", "F159": "Si85 2.28", "H160": "S157 1.36"}, "bader_charges_e": {"Si85": 2.99, "S157": -0.03, "F159": -0.84, "H160": 0.06}, "gap_eV": {"r²SCAN+rVV10": 3.79, "HSE06-D3(BJ)": 4.32}, "dipole_e_Å": 0.47}, {"state": "the path's end", "is": "a minimum", "energy_eV": -1.23, "lengths_Å": {"Si85–F159": 1.61, "S157–H160": 1.34, "F159–H160": 3.64, "Si85–S157": 5.06}, "stiff_vibrations_per_cm": [2662, 2680, 3373], "bonded_neighbours_Å": {"Si85": "F159 1.61, N99 1.70, N94 1.71, N79 1.71", "S157": "H160 1.34, H158 1.34", "F159": "Si85 1.61", "H160": "S157 1.34"}, "bader_charges_e": {"Si85": 3.14, "S157": 0.07, "F159": -0.88, "H160": -0.08}, "gap_eV": {"r²SCAN+rVV10": 3.88, "HSE06-D3(BJ)": 4.32}, "dipole_e_Å": 0.51}, {"state": "the surface after the step", "is": "a minimum", "lengths_Å": {"Si85–F159": 1.61}, "stiff_vibrations_per_cm": [3375], "bonded_neighbours_Å": {"Si85": "F159 1.61, N99 1.70, N94 1.71, N79 1.72", "F159": "Si85 1.61"}, "bader_charges_e": {"Si85": 3.15, "F159": -0.87}, "gap_eV": {"r²SCAN+rVV10": 3.86, "HSE06-D3(BJ)": 4.3}, "band_edges_from_the_vacuum_eV": {"r²SCAN+rVV10": {"highest_filled": -4.42, "lowest_empty": -0.57}, "HSE06-D3(BJ)": {"highest_filled": -5.05, "lowest_empty": -0.74}}, "dipole_e_Å": 0.6}, {"state": "the leaving gas", "is": "a molecule of H₂S", "lengths_Å": {"S157–H160": 1.34}, "stiff_vibrations_per_cm": [2691, 2704], "bonded_neighbours_Å": {"S157": "H158 1.34, H160 1.34", "H160": "S157 1.34"}, "bader_charges_e": {"S157": 0.12, "H160": -0.05}, "homo_lumo_gap_eV": {"r²SCAN+rVV10": 6.16, "HSE06-D3(BJ)": 6.46}}]}, "structures": {"about": "Positions in Å of the reacting groups and the atoms that hold them, with the vacuum along +z. The minima and saddles are r²SCAN+rVV10's. The slab is periodic in its plane, so two bonded atoms may be printed a cell apart.", "the path's start": "N79 1.95 1.37 11.56; Si85 1.52 2.25 12.98; N94 2.19 3.81 13.17; N99 -0.17 2.40 12.94; S157 2.08 1.35 14.90; H158 1.54 0.14 14.67; F159 -0.18 2.72 16.23; H160 0.58 2.24 15.88", "the saddle": "N79 1.96 1.39 11.59; Si85 1.50 2.25 13.07; N94 2.21 3.79 13.16; N99 -0.18 2.35 12.90; S157 2.70 0.98 14.63; H158 1.61 0.42 15.18; F159 0.70 2.55 15.19; H160 2.58 2.04 15.47", "the path's end": "N79 1.97 1.38 11.54; Si85 1.54 2.24 12.96; N94 2.19 3.80 13.17; N99 -0.15 2.40 12.95; S157 3.24 -0.58 16.80; H158 2.66 -0.01 15.73; F159 2.01 1.42 14.27; H160 2.56 0.20 17.65"}, "run_times": ["relaxations with the learned potential PET-MAD and D3(BJ) (158 atoms): 125 s on 8 vCPUs (AMD EPYC).", "search for the step's paths with the learned potential PET-MAD and D3(BJ) (160 atoms): 2,118 s on 16 vCPUs (AMD EPYC).", "starts for a second search with the learned potential PET-MAD and D3(BJ) (160 atoms): 692 s on 8 vCPUs (AMD EPYC).", "searches for saddles and their ends with a learned potential, and not DFT (160 atoms): 32 s on one shared H100.", "single points on a second search's paths with the learned potential PET-MAD and D3(BJ) (160 atoms): 108 s on 4 vCPUs (Intel Xeon).", "search for the lowest product with the learned potential PET-MAD and D3(BJ) (160 atoms): 470 s on 16 vCPUs (AMD EPYC).", "first guesses at the step's saddles with the learned potential PET-MAD and D3(BJ) (160 atoms): 666 s on 16 vCPUs (AMD EPYC).", "relaxations with a learned potential, and not DFT (157 atoms): 24 s on one shared H100.", "checks of the proposed structures with the learned potential PET-MAD and D3(BJ) (160 atoms): 37 s on 8 vCPUs (Intel Xeon).", "search for adsorbed complexes with the learned potential PET-MAD and D3(BJ) (160 atoms): 944 s on 16 vCPUs (AMD EPYC).", "single points of a molecule or a capped cluster in HSE06-D3(BJ), ωB97M-V, r²SCAN+rVV10, in a triple-zeta basis, in PySCF, 7 runs (2 to 14 atoms): 8 to 78 s each on 8 vCPUs (AMD EPYC, Intel Xeon).", "CCSD(T) of a molecule or a capped cluster in a triple-zeta basis, with MP2 in a quadruple-zeta one, in PySCF, 7 runs (2 to 14 atoms): 7 to 145 s each on 8 vCPUs (AMD EPYC, Intel Xeon)."]}